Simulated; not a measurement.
{"formula": "Ca3BiN", "space_group": "Pm-3m", "property": "Seebeck coefficient against doping and temperature", "of": {"carriers": "holes"}, "method": {"name": "Boltzmann equation at a constant relaxation time, on r²SCAN's bands with spin–orbit coupling", "program": "The DFT code and BoltzTraP2 26.3.1", "known_error": "In our tests on 18 doped crystals with gaps under 1 eV in r²SCAN, it missed 76 measured coefficients by 24 μV/K in the median, and nine in ten by under 100."}, "notes": ["BoltzTraP2 interpolated the bands from 67 k-points that symmetry leaves distinct, and misses further points near the edges by about 1 meV.", "The undoped values hang on the gap, and the coefficient above all on the assumption that electrons and holes have the same relaxation time. At 300 K they hold only for a perfect crystal, since a real one's defects can outnumber so few carriers.", "Each mass is that of one parabolic band with as many holes and the same conductivity or Seebeck coefficient. Those are of the holes alone, and count the undoped crystal's own among them.", "While one sign of carrier conducts, the coefficient depends on how the relaxation time changes with energy, and not on its length. The second set of values has scattering in proportion to the density of states, which in doped crystals missed measurements by more, nearly always falling short, and sometimes had the wrong sign.", "The highest power factor is sought among the dopings of 10¹⁷ to 10²¹ per cm³ that give the coefficient the carriers' own sign, and leave the Fermi level within 0.5 eV of the gap.", "Doping only moves the Fermi level in the static crystal's bands, which is crude at 10²¹ per cm³. Phonon drag and polarons are left out, and whether the crystal can be so doped or so heated isn't calculated.", "The remaining notes are on the crystal's structure and ground state.", "The ground state's two gaps alone don't show whether spin–orbit coupling has inverted the bands.", "Without spin–orbit coupling, the gap in r²SCAN of a compound of Pb, Bi or Po can be far wider than the real one, as it is in PbTe and Bi₂Te₃.", "With spin–orbit coupling a gap in r²SCAN is usually too narrow, unless the bands are inverted, so it needn't be nearer the real one than the gap without."], "caution": "Some of these results are doubtful; see the notes after them.", "values": {"net_doping_per_cm3": [1e+18, 1e+19, 1e+20, 1e+21], "seebeck_coefficient_microvolt_per_K": {"300 K": [305, 132, 41, null], "600 K": [335, 216, 82, null], "900 K": [121, 242, 120, null]}, "seebeck_coefficient_with_scattering_by_density_of_states_microvolt_per_K": {"300 K": [245, 81, 8, null], "600 K": [308, 150, 23, null], "900 K": [205, 186, 46, null]}, "conductivity_over_relaxation_time_1e18_per_ohm_m_s": {"300 K": [0.18, 1.7, 11, null], "600 K": [0.18, 1.4, 10, null], "900 K": [0.56, 1.3, 9.3, null]}, "undoped_seebeck_coefficient_microvolt_per_K": {"300 K": 210, "600 K": 109, "900 K": 67}, "undoped_seebeck_coefficient_with_scattering_by_density_of_states_microvolt_per_K": {"300 K": 502, "600 K": 274, "900 K": 189}, "undoped_conductivity_over_relaxation_time_1e18_per_ohm_m_s": {"300 K": 0.00073, "600 K": 0.086, "900 K": 0.53}, "undoped_carriers_of_each_sign_per_cm3": {"300 K": 2500000000000000.0, "600 K": 3.7e+17, "900 K": 2.7e+18}, "fermi_level_below_the_valence_band_top_eV": {"300 K": [-0.02, 0.06, 0.25, null], "600 K": [-0.11, 0.02, 0.23, null], "900 K": [-0.14, -0.04, 0.2, null]}, "conductivity_mass_in_electron_masses": {"300 K": [0.15, 0.17, 0.26, null], "600 K": [0.19, 0.2, 0.28, null], "900 K": [0.23, 0.23, 0.3, null]}, "seebeck_mass_in_electron_masses": {"300 K": [0.23, 0.24, 0.3, null], "600 K": [0.25, 0.26, 0.31, null], "900 K": [0.28, 0.28, 0.33, null]}, "highest_power_factor_over_relaxation_time_1e10_W_per_m_K2_s": {"300 K": 2.9, "600 K": 7.7, "900 K": 14}, "doping_at_that_power_factor_per_cm3": {"300 K": 9e+18, "600 K": 3e+19, "900 K": 8e+19}, "seebeck_coefficient_at_that_power_factor_microvolt_per_K": {"300 K": 137, "600 K": 138, "900 K": 135}, "gap_of_these_bands_eV": 0.39}, "structure": {"cell": {"a": 4.885}, "sites": [["Ca", "3c", 0, 0.5, 0.5], ["Bi", "1a", 0, 0, 0], ["N", "1b", 0.5, 0.5, 0.5]], "relaxed_in": "r²SCAN", "starting_structure": "a measured one from the Crystallography Open Database"}, "ground_state": {"method": "r²SCAN", "program": "dft", "energy_above_hull_meV_per_atom": 0, "magnetic_order": "none"}, "notes_on_the_results": {"notes": ["The undoped crystal's own electrons and holes change the coefficient by 10 μV/K or more up to 10¹⁸ per cm³ at 600 K and up to 10¹⁹ at 900 K, and the second set's often at heavier doping and lower temperature too. Those values hang on the gap, and on giving electrons and holes the same relaxation time. r²SCAN usually makes a gap too narrow. HSE06 gives these bands a gap of 0.63 eV.", "The bands have a gap of 0.39 eV, against a gap of 0.73 eV without spin–orbit coupling.", "Within 0.3 eV of their top, the valence bands have maxima at Γ (one valley, shared by 2 bands).", "A null Seebeck coefficient at one doping is where the Fermi level would lie over 0.5 eV beyond the gap, which wasn't calculated."]}, "run_times": {"this_property": ["r²SCAN+SOC single point with band energies, 4 runs (5 atoms, 256 k-points): from 8 s (bands at 11 k-points) to 14 s (bands at 31 k-points) on 4 vCPUs (AMD EPYC), summing to 45 s.", "BoltzTraP2, band interpolation and Boltzmann transport (5 atoms, 9 bands, 67 irreducible k-points): 10 s on 4 vCPUs (AMD EPYC).", "BoltzTraP2, band interpolation and search for valleys (5 atoms, 9 bands, 67 irreducible k-points): 9 s on 4 vCPUs (AMD EPYC).", "Together these used 4.3 vCPU-minutes."]}}